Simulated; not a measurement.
{"formula": "C18H14HgN4S2", "space_group": "P-1", "property": "relaxed structure and formation energy", "method": {"name": "r²SCAN+rVV10", "program": "dft", "known_error": "On molecular and organic crystals with hydrogen in our tests, none with a Hubbard U, it put 14 formation energies 0.1 eV per atom below their measured enthalpies, and made volumes 5% too small, on average. Its competing phases and elements may have used any of our builds. Put on one zero, their energies agreed within 0.13 meV per atom in nine of ten, but about one magnetic run in fifty ended in another state."}, "notes": ["The values with spin–orbit coupling rest on a further run, with no atom moved. All the others leave it out.", "The hull is built from a list of measured and predicted phases of these elements, in the same method. Most of those were relaxed by a learned potential and then loosely by DFT, which in a few left the potential's cell as it was.", "The formation energy leaves out zero-point energy, which matters with so much hydrogen, and in our tests those of compounds rich in N–H bonds lay 0.06 to 0.19 eV per atom below their measured enthalpies.", "The cohesive energy is relative to free atoms, and not to free molecules.", "An organic compound can lie far above the hull and still keep, since its bonds change only over high barriers.", "The groups are judged by their atoms' distances, and leave out bonds to metals.", "A label such as C1 counts that element's sites, in the structure's order.", "Our list of phases has no other structure of this formula, so none was compared."], "caution": "Some of these results are doubtful; see the notes after them.", "structure": {"cell": {"a": 7.361, "b": 8.143, "c": 14.117, "alpha": 102.36, "beta": 91.5, "gamma": 98.09}, "sites": [["Hg", "2i", 0.0269, 0.409, 0.2168], ["C", "2i", 0.0589, 0.722, 0.0083], ["C", "2i", 0.0557, 0.3628, 0.5741], ["C", "2i", 0.1062, 0.2136, 0.0011], ["C", "2i", 0.0958, 0.1338, 0.422], ["C", "2i", 0.1263, 0.6965, 0.4075], ["C", "2i", 0.1346, 0.2936, 0.4857], ["C", "2i", 0.1922, 0.7659, 0.0881], ["C", "2i", 0.1849, 0.1243, 0.9173], ["C", "2i", 0.1789, 0.1421, 0.8208], ["C", "2i", 0.2218, 0.1286, 0.3494], ["C", "2i", 0.2722, 0.7881, 0.4747], ["C", "2i", 0.2955, 0.5986, 0.9601], ["C", "2i", 0.2859, 0.028, 0.7687], ["C", "2i", 0.3423, 0.6886, 0.0571], ["C", "2i", 0.3341, 0.2854, 0.3684], ["C", "2i", 0.354, 0.9418, 0.8333], ["C", "2i", 0.3754, 0.707, 0.3268], ["C", "2i", 0.43, 0.7936, 0.4235], ["N", "2i", 0.1277, 0.6182, 0.9316], ["N", "2i", 0.1954, 0.65, 0.3173], ["N", "2i", 0.2832, 0.3813, 0.4509], ["N", "2i", 0.2958, 0.0032, 0.9222], ["H", "2i", -0.0084, 0.0316, 0.43], ["H", "2i", 0.11, 0.2329, 0.7938], ["H", "2i", 0.1796, 0.8495, 0.157], ["H", "2i", 0.2328, 0.0226, 0.2904], ["H", "2i", 0.2611, 0.8341, 0.5515], ["H", "2i", 0.314, 0.9553, 0.9819], ["H", "2i", 0.3147, 0.0115, 0.693], ["H", "2i", 0.3302, 0.5066, 0.4768], ["H", "2i", 0.3786, 0.5234, 0.9113], ["H", "2i", 0.4397, 0.8431, 0.8231], ["H", "2i", 0.4454, 0.3357, 0.3297], ["H", "2i", 0.4717, 0.6986, 0.0973], ["H", "2i", 0.4605, 0.6851, 0.2654], ["H", "2i", 0.4326, 0.1489, 0.548], ["S", "2i", 0.1911, 0.5244, 0.6549], ["S", "2i", 0.219, 0.2313, 0.1118]], "relaxed_in": "r²SCAN+rVV10", "before_relaxation": {"source": "a measured one from the Crystallography Open Database", "space_group": "P-1", "cell": {"a": 7.445, "b": 8.443, "c": 14.278, "alpha": 104.25, "beta": 90.56, "gamma": 97.64}, "sites": [["Hg", "2i", 0.0285, 0.4123, 0.215], ["C", "2i", 0.0502, 0.7246, 0.0089], ["C", "2i", 0.0548, 0.3656, 0.5751], ["C", "2i", 0.1074, 0.214, 0.0005], ["C", "2i", 0.1105, 0.1426, 0.4232], ["C", "2i", 0.1204, 0.6911, 0.4074], ["C", "2i", 0.1411, 0.2953, 0.4867], ["C", "2i", 0.1858, 0.7639, 0.0871], ["C", "2i", 0.1891, 0.1188, 0.9165], ["C", "2i", 0.1891, 0.1343, 0.822], ["C", "2i", 0.2352, 0.1373, 0.3507], ["C", "2i", 0.2633, 0.7857, 0.4731], ["C", "2i", 0.283, 0.5976, 0.9599], ["C", "2i", 0.2959, 0.0202, 0.7706], ["C", "2i", 0.3281, 0.6868, 0.0561], ["C", "2i", 0.3369, 0.2896, 0.3695], ["C", "2i", 0.3561, 0.941, 0.8331], ["C", "2i", 0.3713, 0.7032, 0.3264], ["C", "2i", 0.4172, 0.7908, 0.4234], ["N", "2i", 0.1256, 0.6162, 0.931], ["N", "2i", 0.1956, 0.6453, 0.3166], ["N", "2i", 0.2831, 0.3828, 0.4527], ["N", "2i", 0.2951, 0.003, 0.9219], ["H", "2i", 0.0165, 0.0523, 0.4279], ["H", "2i", 0.1264, 0.2104, 0.7961], ["H", "2i", 0.1753, 0.8348, 0.1518], ["H", "2i", 0.2476, 0.0426, 0.2967], ["H", "2i", 0.2521, 0.8376, 0.5418], ["H", "2i", 0.3213, 0.9716, 0.9764], ["H", "2i", 0.322, 0.0017, 0.7019], ["H", "2i", 0.3335, 0.4879, 0.4817], ["H", "2i", 0.3631, 0.5288, 0.9195], ["H", "2i", 0.4319, 0.8525, 0.8169], ["H", "2i", 0.4327, 0.3252, 0.3295], ["H", "2i", 0.4413, 0.6916, 0.093], ["H", "2i", 0.4566, 0.6876, 0.2742], ["H", "2i", 0.462, 0.1549, 0.5502], ["S", "2i", 0.1879, 0.5259, 0.6566], ["S", "2i", 0.2188, 0.2342, 0.1105]]}}, "values": {"formation_energy_eV_per_atom": 0.054, "energy_above_hull_meV_per_atom": 247, "cohesive_energy_eV_per_atom": 5.01, "band_gap_eV": 1.69, "gap_is_direct": false, "least_direct_gap_eV": 1.71, "density_g_per_cm3": 2.24, "volume_Å3_per_atom": 10.47, "magnetic_order": "none", "formation_energy_with_spin_orbit_eV_per_atom": 0.053, "band_gap_with_spin_orbit_eV": 1.7, "least_direct_gap_with_spin_orbit_eV": 1.71, "covalent_groups_of_non_metals_per_formula_unit": {"C9H7N2S": 2}, "dimensions_of_bonding": 0, "is_polar": false, "nearest_neighbours_Å": {"N–H": 1.01, "C–H": 1.08, "C–N": 1.33, "C–C": 1.38, "C–S": 1.72, "Hg–N": 2.31}, "neighbours": {"Hg": "2 N at 2.31 and 2.33 Å and 2 S at 2.46 and 2.47 Å [HgN₂S₂, with angles of 79 to 156°]", "C1, C5, C6 and C8": "1 N at 1.38 Å and 2 C at 1.40 to 1.43 Å", "C2 and C3": "2 C at 1.40 to 1.43 Å (120 to 121° apart) and 1 S at 1.72 Å", "C4, C7, C9, C10, C11, C13, C14 and C18": "1 H at 1.08 Å and 2 C at 1.38 to 1.43 Å (C–C–C 106 to 108°)", "C12, C15, C16 and C17": "1 H at 1.08 Å, 1 N at 1.33 to 1.35 Å and 1 C at 1.39 to 1.42 Å (N–C–C 108 to 111°)", "N1 and N2": "2 C at 1.33 to 1.38 Å (107° apart) and 1 Hg at 2.31 to 2.33 Å", "N3 and N4": "1 H at 1.01 Å and 2 C at 1.35 to 1.38 Å (C–N–C 110°)", "H1, H2, H3, H4, H5, H7, H9, H10, H11, H12, H13 and H14": "1 C at 1.08 Å", "H6": "1 N at 1.01 Å, facing 1 N at 3.09 Å (N–H···N 119°, beyond van der Waals contact)", "H8": "1 N at 1.01 Å, facing 1 N at 2.95 Å (N–H···N 120°, beyond van der Waals contact)", "S1 and S2": "1 C at 1.72 Å and 1 Hg at 2.46 to 2.47 Å (C–S–Hg 100°)"}, "lowest_mixture_of_other_formulas": [{"formula": "C", "share_of_atoms": 0.462}, {"formula": "(NH4)2S", "space_group": "Fm-3m", "share_of_atoms": 0.282, "formation_energy_eV_per_atom": -0.377, "structure_is_from": "OQMD"}, {"formula": "NH3", "space_group": "P2_13", "share_of_atoms": 0.205, "formation_energy_eV_per_atom": -0.365, "structure_is_from": "the Materials Project"}, {"formula": "HgS", "space_group": "P3_221", "share_of_atoms": 0.051, "formation_energy_eV_per_atom": -0.242, "structure_is_from": "the Materials Project"}], "energy_above_that_mixture_meV_per_atom": 247}, "measured": ["Measured at 294 K: a = 7.445 Å, b = 8.443 Å, c = 14.278 Å, α = 104.25°, β = 90.56° and γ = 97.64° (Inorganic Chemistry, 2000; COD 4321681). The relaxed volume is 5.2% smaller. In the measured cell, the relaxed fractional coordinates put every atom but H within 0.13 Å of its measured place, and every H within 0.25 Å. A measured place of H is often rough, above all where it was found with X-rays, which hardly see H and put it too near the atom that it is bonded to."], "notes_on_the_results": {"notes": ["DFT reaches this structure both by itself and after a learned potential has taken the relaxation's first steps. No distortion of lower symmetry was looked for, except any that an order of spins or orbitals brings, so the crystal may be unstable against one.", "Its volume ends 5% smaller than in the measured structure from which it began. The calculation leaves out thermal and zero-point expansion.", "The strongest bonds, judged by their lengths, form separate HgC₁₈N₄H₁₄S₂ groups, and the shortest contact between those is H–H at 2.09 Å. Between atoms other than H it is C–N at 3.12 Å.", "The formation energy is relative to solid Hg, graphite, N₂ molecules, H₂ molecules and orthorhombic S₈.", "No moments survive from a start with parallel spins.", "The band gap is indirect, from a point near k = (0.03, −0.2, 0.12) to the zone-boundary point k = (0, 0, 0.5). At their nearest, the two edges' k-points lie 0.26 Å⁻¹ apart. The least direct gap lies at Γ. Here k is in the reciprocal axes of the conventional cell.", "In our tests on crystals of molecules, so narrow a gap in r²SCAN+rVV10 was typically 25 to 40% narrower than HSE06's, which may itself be too narrow."]}, "run_times": {"relaxation_and_ground_state": ["The learned potential PET-MAD, first guess at the structure, which DFT may not use (78 atoms): 67 s on 4 vCPUs (AMD EPYC).", "r²SCAN+rVV10 single point, 3 runs (78 atoms): from 8 s (8 k-points) to 25 s (18 k-points, spin-polarised) on 16 vCPUs (Intel Xeon), summing to 51 s.", "r²SCAN+rVV10 relaxation, 5 runs (78 atoms): from 20 s (12 k-points, 2 steps) to 51 s (18 k-points, 13 steps) on 16 vCPUs (Intel Xeon), summing to 2.6 min.", "r²SCAN+rVV10 single point with band energies, 3 runs (78 atoms, 12 k-points): from 11 s (bands at 15 k-points) to 25 s (bands at 59 k-points) on 16 vCPUs, summing to 48 s.", "r²SCAN+rVV10+SOC single point with band energies (78 atoms, 8 k-points, bands at 14 k-points): 41 s on 16 vCPUs (Intel Xeon).", "Together these used 83 vCPU-minutes."]}}